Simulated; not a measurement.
{"film": "amorphous In–Ga–Zn oxide (In:Ga:Zn = 2:3:1)", "defect": "one added H", "method": "Plane-wave PAW DFT in VASP 6.6.1, with the potentials In_d, Ga_d_GW, Zn, O and H, at 450 eV, in a periodic amorphous cell of about 72 metal atoms, made self-consistent at the one k-point (¼, ¼, ¼). Each run begins with a rough one in PBEsol, which in a charged cell gives a BRMIX warning, as it starts from neutral atoms. Every run is a single point at a structure that r²SCAN relaxed in our DFT code, in a cell that a learned potential had quenched. A defect's structure is a minimum from a search about one site. It needn't be the lowest there, nor its charge the stable one. The cell has one defect for about 100 O, and a uniform background cancels any charge. Its O are matched to the perfect film's by the least movement, which also names any vacant site, and a distance from the defect is from the nearest of that site and its H. r²SCAN and LAK are meta-GGAs, and HSE06 is a screened hybrid. A quadrupole coupling, as NMR sees it, is C_Q = eQV_zz/h, where V_zz is the largest principal value in size of the electric field gradient at the nucleus, with the atoms at rest and no spin. η is that tensor's asymmetry, from 0 to 1, and near 1 the sign of C_Q means little. Q is 2.85783 for ²H, −25.58 for ¹⁷O, 772 for ¹¹⁵In, 107 for ⁷¹Ga and 122 for ⁶⁷Zn, in mb (Pyykkö, Mol. Phys. 116, 1328, 2018), the last good to 8%. The cores are frozen, so their polarisation is left out. The atoms described are any H, any hydroxyl's O, the nearest metal to any H on metal and, where electrons are trapped, the nearby metal or pair of metals whose spheres gain most s electrons in r²SCAN. Beside an H, those must also match the metals that hold the electrons in our DFT code. If that leaves no O or no metal, the most changed one is added, which is that within 4 Å whose 1s level the defect moves most, up or down. In, Ga and Zn count as bonded to O within 2.65, 2.35 and 2.5 Å, and to H within 2.45, 2.2 and 2.25, and H to O within 1.3.", "film's_making": "The film is modelled by 8 cubic, periodic and stoichiometric cells of 174 atoms, with no surface and no hydrogen of their own. A learned potential cooled each from a melt, at 10 K/ps from 1,900 to 700 K, at no pressure. r²SCAN relaxed the cells to zero pressure, though a cube keeps a shear stress of about 1 GPa, and aged them: it put a vacancy (neutral, and +2) or a proton at each O, or a hydride beside each metal atom, relaxed, undid that and relaxed again, and kept any form that was over 0.04 eV lower with no O–O or metal–metal bond. A wider search can still find lower ones. A sputtered or ALD film isn't made so, and its structure may differ.", "known_errors": "Against PySCF's r²SCAN with all electrons in 11 small molecules, the gradients at In, Ga and Zn were on average 10 to 12% too small with the usual potentials, and 2 to 4% with semicore ones, which free the next s and p shells. With either they were about 4% too small at O, and 3% too large at H. In four cells of amorphous InGaZnO₄, semicore potentials raised In's by 10%, Ga's by 9% and Zn's by 4%. No value here is corrected for that. In five defects' cells with the usual potentials, a cutoff of 600 eV or four k-points moved an element's in r²SCAN by under 1% on average. No larger cell was tried, and no second code has repeated a film.", "lab_check": "Against seven measured couplings of Zn, Ga and O in crystalline oxides and hydroxides, r²SCAN's median miss was 20%, which misses our bar of 15%, LAK's 20% and HSE06's 18%. r²SCAN's were 20 to 26% too small at three Ga, 43% at the one Zn, and up to 17% too large at three O. With semicore potentials, which we tried afterwards, its median miss was 18%. We found none at In or H, or in a film.", "series": "Quadrupole couplings: added H atoms in amorphous In–Ga–Zn oxide (In:Ga:Zn = 2:3:1)", "cell": {"name": "cell 4, site 168", "atoms_with_no_defect": "In24 Ga36 Zn12 O102", "side_Å": 13.04, "film's_density_g/cm³": 5.81}, "charge": "+1", "hydrogen_is": "a hydroxyl", "atoms_within_4_Å_of_the_defect_or_described_below,_by_their_numbers_in_this_cell,_xyz_in_Å": "H 174: 0.00 0.00 0.00; O 81: 0.80 0.46 -0.35; O 104: -1.18 -1.13 1.04; O 162: -1.43 1.79 0.78; Ga 29: -1.50 0.40 2.00; In 21: 1.05 -0.78 -2.23; In 18: 0.29 2.60 -0.03; In 10: 2.57 -0.61 0.86; O 168: -0.82 -1.53 -2.45; O 100: 2.36 -1.65 -0.97; O 132: 1.46 -2.29 1.65; O 171: -2.95 -0.15 -1.19; Zn 64: -2.75 -1.63 -0.08; In 16: -0.49 -3.07 1.25; O 165: -0.48 0.82 3.44; In 19: -2.95 1.88 -0.78; O 105: -1.26 3.12 -1.54; O 139: 1.24 2.86 2.07; O 114: 0.77 0.66 -3.69; O 103: 3.54 1.26 0.73; O 87: 2.50 0.37 2.93", "about_this_form": ["The film doesn't go back once this defect is undone, so its changes include a lasting rearrangement."], "nuclei": [{"nucleus": "²H of atom 174", "is": "a hydroxyl's H", "neighbours_(and_how_many_O_each_metal_has)": "nearest O at 0.984 and 1.94 Å; its O has In at 2.23 Å (6 O), In at 2.26 Å (5 O), In at 2.40 Å (6 O)", "C_Q_MHz": {"r²SCAN": 0.241, "LAK": 0.24, "HSE06": 0.242}, "η": {"r²SCAN": 0.06, "LAK": 0.06, "HSE06": 0.06}}, {"nucleus": "¹⁷O of atom 81", "is": "a hydroxyl's O", "neighbours_(and_how_many_O_each_metal_has)": "In at 2.23 Å (6 O), In at 2.26 Å (5 O), In at 2.40 Å (6 O); H at 0.984 Å", "from_the_defect_Å": 0.98, "in_the_perfect_film": "In at 2.02 Å (4 O), In at 2.08 Å (6 O), In at 2.18 Å (6 O)", "moved_from_there_Å": 0.39, "in_the_perfect_film_in_r²SCAN": {"C_Q_MHz": 5.95, "η": 0.11}, "C_Q_MHz": {"r²SCAN": -4.98, "LAK": -5.27, "HSE06": -4.95}, "η": {"r²SCAN": 0.2, "LAK": 0.14, "HSE06": 0.24}}, {"nucleus": "¹¹⁵In of atom 18", "is": "the most changed metal within 4 Å", "neighbours": "O at 2.07, 2.08, 2.23, 2.23, 2.29 and 2.32 Å; nearest metal Ga at 3.00 Å", "from_the_defect_Å": 2.61, "in_the_perfect_film": "O at 2.08, 2.10, 2.18, 2.24, 2.25 and 2.28 Å; nearest metal Ga at 2.96 Å", "moved_from_there_Å": 0.16, "in_the_perfect_film_in_r²SCAN": {"C_Q_MHz": 212, "η": 0.48}, "C_Q_MHz": {"r²SCAN": -310, "LAK": -310, "HSE06": -327}, "η": {"r²SCAN": 0.24, "LAK": 0.23, "HSE06": 0.23}}], "other_atoms_within_4_Å": {"columns": "the atom (and its neighbours), its distance from the defect in Å, C_Q in MHz in the perfect film in r²SCAN, the same here in r²SCAN, LAK and HSE06, and η here in r²SCAN", "rows": ["O 104 (InGaZn) 1.94 -5.47 -5.15 -4.86 -5.39 0.36", "O 162 (In2Ga) 2.42 4.50 4.49 4.19 4.69 0.16", "Ga 29 (4 O) 2.53 13.2 8.7 8.9 9.3 0.52", "In 21 (5 O, was 4 O) 2.59 -315 -340 -337 -361 0.66", "In 10 (6 O) 2.78 -116 -210 -209 -222 0.94", "O 168 (In2Ga) 3.00 4.46 4.60 4.27 4.85 0.51", "O 100 (In2Ga) 3.03 4.15 3.95 3.49 4.29 0.12", "O 132 (In2Ga) 3.18 5.08 5.36 4.96 5.61 0.28", "O 171 (In2Zn) 3.18 6.01 6.31 5.82 6.58 0.43", "Zn 64 (4 O) 3.20 21.6 25.4 25.6 25.7 0.93", "In 16 (5 O) 3.35 318 258 255 271 0.65", "O 165 (InGaZn) 3.57 -5.47 -5.57 -5.23 -5.80 0.96", "In 19 (6 O, was 5 O) 3.58 326 246 242 259 0.13", "O 105 (In2GaZn) 3.70 1.89 2.06 1.84 2.27 0.45", "O 139 (InGa2Zn) 3.74 -1.83 -1.42 -1.35 -1.39 0.26", "O 114 (InGa2) 3.83 5.33 5.44 5.07 5.66 0.38", "O 103 (InGa2) 3.83 4.17 4.57 4.24 4.78 0.49", "O 87 (In3Ga) 3.87 -0.77 -0.90 -0.86 -0.94 0.60"]}, "run_times": ["r²SCAN ground state, with core levels and field gradients, in VASP, 2 runs (174 to 175 atoms): 643 to 665 s each on 16 vCPUs (Intel Xeon).", "LAK ground state, with core levels and field gradients, in VASP (175 atoms): 954 s on 16 vCPUs (AMD EPYC).", "HSE06 ground state, with core levels and field gradients, in VASP (175 atoms): 3,159 s on 16 vCPUs (Intel Xeon)."]}